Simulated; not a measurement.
{"formula": "TiH2", "space_group": "I4/mmm", "property": "electric field gradients and quadrupole couplings", "method": {"name": "r²SCAN", "program": "dft", "known_error": "In our tests on 74 crystals, 83 quadrupole couplings of various elements lay typically 10% from the measured ones, and within 25% four times in five, though small ones can be far off."}, "notes": ["The gradients are for atoms at rest. Vzz is the tensor's principal value of largest size. A coupling is the size of eQVzz/h, for the isotope's tabulated quadrupole moment Q (Stone, IAEA, INDC(NDS)-0833, 2021).", "Our tests had no ²H."], "caution": "Some of these results are doubtful; see the notes after them.", "values": {"sites": {"Ti": {"Vzz_1e21_V_per_m2": -0.14, "asymmetry": 0.0, "Vzz_axis": "along c", "isotope": "49Ti", "quadrupole_coupling_size_MHz": 0.855, "highest_NQR_line_MHz": 0.183}, "H": {"Vzz_1e21_V_per_m2": 0.01}}}, "structure": {"cell": {"a": 3.195, "c": 4.171}, "sites": [["Ti", "2a", 0, 0, 0], ["H", "4d", 0, 0.5, 0.25]], "relaxed_in": "r²SCAN", "starting_structure": "a measured one, of the deuterated compound, from the Crystallography Open Database"}, "ground_state": {"method": "r²SCAN", "program": "dft", "energy_above_hull_meV_per_atom": 0, "magnetic_order": "none"}, "notes_on_the_results": {"notes": ["At H, a coarser mesh of k-points may change the gradient by up to a quarter, or by 0.04 × 10²¹ V/m² where it is small.", "At H the asymmetry comes out as 0.00, and 2H's coupling and highest NQR line as 0.0006 and 0.0004 MHz. Only Vzz is given as a value, and it shows only that the gradient is near zero, since in a metal so small a one may be mostly the k-mesh's noise."]}, "run_times": {"this_property": ["r²SCAN single point with electric field gradients (3 atoms, 36×36×36 k-mesh): 5 s on 16 vCPUs (AMD EPYC).", "r²SCAN single point with electric field gradients (3 atoms, 27×27×27 k-mesh): 8 s on 4 vCPUs (AMD EPYC).", "Together these used 1.9 vCPU-minutes."]}}